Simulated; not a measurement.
{"formula": "CsFeBP2O8(OH)", "space_group": "P2_1/c", "property": "magnetic ground state among collinear orders", "method": {"name": "r²SCAN+U (U = 2.5 eV on Fe)", "program": "dft", "known_error": "On oxides and halides with a U in our tests, it told rightly whether a magnet has a net moment or is an antiferromagnet in 158 of 184, missed measured ordered moments by 0.3 μB on average, and gave an order to 10 of 11 that really have none. Its competing phases and elements may have used any of our builds. Put on one zero, their energies agreed within 0.13 meV per atom in nine of ten, but about one magnetic run in fifty ended in another state."}, "notes": ["The moments are spins alone, and a site's is that within a sphere whose radius is about 0.4 of its atom's shortest bond.", "A label such as O1 counts that element's sites, in the structure's order.", "In our tests on oxides, the gap in r²SCAN with a U missed measured ones by 0.5 eV on average, and was about as often too wide as too narrow."], "caution": "Some of these results are doubtful; see the notes after them.", "values": {"magnetic_order": "antiferromagnetic", "kind_of_order_is_decided_in_this_method": true, "net_moment_μB_per_formula_unit": 0.0, "site_moments_μB": {"Fe": [4.03, -4.03], "O1": [0.07, -0.07], "O2": [0.07, -0.07], "O3": [0.08, -0.08], "O6": [0.06, -0.06], "O7": [0.06, -0.06]}, "list_of_orders": [{"order": "the ground state's order (spins opposed in none of the Fe–Fe pairs at 5.13 Å, all at 5.17 Å and none at 6.07 Å)", "energy_meV_per_magnetic_atom": -14.3}, {"order": "spins opposed in none of the Fe–Fe pairs at 5.13 Å, all at 5.17 Å and all at 6.07 Å", "energy_meV_per_magnetic_atom": -14.1}, {"order": "spins opposed in all of the Fe–Fe pairs at 5.13 Å, none at 5.17 Å and all at 6.07 Å", "energy_meV_per_magnetic_atom": -12.2}, {"order": "spins opposed in all of the Fe–Fe pairs at 5.13 Å, none at 5.17 Å and none at 6.07 Å", "energy_meV_per_magnetic_atom": -12.0}, {"order": "parallel spins", "energy_meV_per_magnetic_atom": 0}]}, "structure": {"cell": {"a": 9.436, "b": 8.641, "c": 9.825, "beta": 103.13}, "sites": [["Cs", "4e", 0.1938, 0.1108, 0.0559], ["Fe", "4e", 0.204, 0.6562, 0.9307], ["H", "4e", 0.4043, 0.0646, 0.511], ["B", "4e", 0.3409, 0.0433, 0.6974], ["P", "4e", 0.0746, 0.569, 0.203], ["P", "4e", 0.4185, 0.7321, 0.7174], ["O", "4e", 0.0717, 0.5099, 0.8105], ["O", "4e", 0.0843, 0.6641, 0.0748], ["O", "4e", 0.1012, 0.665, 0.3374], ["O", "4e", 0.1964, 0.0592, 0.7263], ["O", "4e", 0.3183, 0.0378, 0.543], ["O", "4e", 0.3445, 0.6317, 0.8077], ["O", "4e", 0.3543, 0.7154, 0.5621], ["O", "4e", 0.4177, 0.1849, 0.7528], ["O", "4e", 0.4211, 0.5945, 0.263]], "relaxed_in": "r²SCAN+U (U = 2.5 eV on Fe)", "starting_structure": "a measured one from the Crystallography Open Database"}, "ground_state": {"method": "r²SCAN+U", "program": "dft", "energy_above_hull_meV_per_atom": 0}, "notes_on_the_results": {"notes": ["By their coarse meshes of k-points, the list's energies can be several meV off.", "Spins are parallel out to 5.13 Å, and opposed in all of the Fe–Fe pairs at 5.17 Å and in none at 6.07 Å. The spins form (010) layers 1.6 to 2.7 Å apart, two up and two down.", "This is the lowest state found from 14 collinear starts. The list's distances and energies, per Fe, are from rougher runs with fewer k-points, on the structure relaxed from parallel spins. With the full k-points, and relaxed only where that promised a gain, this state lies 14.3 meV per Fe below parallel spins. Relaxing this order promised next to no gain, so its structure is the one to which the parallel start relaxed. The list leaves out further states, from −9.2 up."]}}